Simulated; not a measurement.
{"step": "Al(dmap)I2* → Al(dmap)I* + I*", "abbreviations": {"dmap": "1-dimethylamino-2-propoxide, C5H12NO"}, "face": "NiAl(100)", "about": "Part of a network of reactions for the thermal atomic layer deposition of NiAl on itself. The slab was cut from the crystal at rev-vdW-DF2's lattice (a = 2.881 Å), and is 8.6 Å thick, with its lowest 57% of atoms held and Al outermost. In rev-vdW-DF2 its surface energy is 26% above that of the lowest face that was tried, (110), at chemical potentials midway between those of the film's equilibria with its two neighbouring solids. In rev-vdW-DF2's tests of this slab with Cl, CO and an adatom, a finer k-mesh than the energies' moved an energy of adsorption by up to 0.02 eV (1.4%), a wider cell (where the site was the same) by 0.007 eV (0.4%), and more held layers by 0.03 eV (1.9%), where the percentages are of those energies' mean size.", "method": "Plane-wave PAW DFT in our DFT code. rev-vdW-DF2 made the structures and vibrations, from starts that learned potentials proposed, and r²SCAN+rVV10, optB88-vdW and RPBE are single points on those structures. optB88-vdW is close kin to rev-vdW-DF2, so their agreement shows little, and RPBE has no dispersion, so it binds large fragments too weakly. A star marks what is adsorbed. Each fragment is alone in its cell on a clean face, where a film that grows is crowded and rough. Energies are electronic, with no zero-point energy unless they say so. The slab is Al72Ni54, with its lowest 72 atoms held, in a cell of 1.49 nm² by 30 Å, with a dipole correction. Its k-mesh is 2×2 shifted for structures and 3×3 shifted for energies, which are extrapolated from a Gaussian smearing of 0.2 eV. Each energy had a search for lower electronic states. rev-vdW-DF2's also tested for a magnet, and the other methods have spin only where it found one. Wavenumbers are with the slab held still, so by the reduced mass the stretch of a bond to one of its atoms is too low, by up to about half where that atom is much the lighter. Reactants and products are each at their lowest found, and apart, from runs that aren't among those timed here. Free molecules and solids were relaxed in rev-vdW-DF2 too, in cells and meshes of their own, and each method has one cutoff for them and the slab. Atoms count as bonded within 1.22 times the sum of their covalent radii plus 0.1 Å, and hollows of different stacking aren't told apart.", "search": "The learned potential PET-MAD began 18 scans and 40 guesses with the bonds half made, and refined the lowest, which it also tried at 24 other places. Another learned potential climbed from 32 copies of the lowest tops. DFT tried 1 of the lowest paths, and a lower one may exist. Moves between sites and conformers are taken to be faster than the step. One calculator jumped between all these structures, which is the likely cause of any warning on its trajectory's energy.", "known_errors": ["Against 15 barriers of small molecules on Ru, Rh, Ir and NiAl, derived from measurements (three are those of functionals that match molecular beams, one of them RPBE), the mean absolute error was 0.41 eV (46% of the mean size) in rev-vdW-DF2, 0.50 (55%) in r²SCAN+rVV10, 0.35 (39%) in optB88-vdW and 0.16 (18%) in RPBE. On average rev-vdW-DF2 put the 7 from the gas 0.56 eV (77%) too low, the 5 splittings on the surface 0.29 eV (31%) too low and the 3 recombinations 0.28 eV (22%) too high. In rev-vdW-DF2, 29 differences between them of over 0.2 eV (0.87 on average) were 58% off, and 86% had the right sign. So rev-vdW-DF2 missed our pass mark (0.2 eV and 25%, with differences under 50% off and 85% right in sign). RPBE met it. Trends between faces are barely tested. No measured case had a halogen, a precursor or a large ligand, or was on Mo or a silicide.", "In all 26 whole reactions that were checked against tabulated enthalpies (of metal halides, carbonyls and RuO₄), all four methods put the way from the gaseous precursor to the film too far uphill, by a mean 1.6 to 1.9 eV a molecule (47% to 57% of the mean size). Their spread doesn't show this error, and how it's shared among the steps is unknown.", "A random 162 steps were searched again on PET-MAD alone, about three times as hard and from another seed. In rev-vdW-DF2 its top was over 0.1 eV lower (about 14% of a typical barrier) in 24, and that much higher in 11. Only 10 of the lower ones were converged saddles that lead to the products, and those were at most 0.5 eV lower.", "As a test of the program alone, VASP made r²SCAN+rVV10 single points on the same structures for 1099 steps of smaller fragments without spin. Its barriers differed from our DFT code's by a mean 0.004 eV (0.6% of their mean size), and by at most 0.03."], "outcome": "On the lowest proposed path DFT found no saddle, and its start relaxed straight to the products. The top is no stationary point: DFT relaxed it with its reacting coordinates held where PET-MAD's path was highest, and with springs on any other bond within the adsorbate that was about to part.", "top_above_the_reactants_eV": {"rev-vdW-DF2": 0.06, "r²SCAN+rVV10": 0.05, "optB88-vdW": 0.12, "RPBE": 0.04, "range": "0.08 eV, of values near zero (0.07 eV without RPBE)"}, "top_above_the_free_molecule_eV": {"rev-vdW-DF2": -2.87, "r²SCAN+rVV10": -3.03, "optB88-vdW": -2.95, "RPBE": -1.15, "range": "1.88 eV, 75% of their mean size (0.16 eV without RPBE)", "signs": "agree"}, "reaction_energy_eV": {"rev-vdW-DF2": -0.29, "r²SCAN+rVV10": -0.31, "optB88-vdW": -0.24, "RPBE": -0.48, "range": "0.24 eV, 73% of their mean size (0.07 eV without RPBE)", "signs": "agree"}, "rates": {"about": "By transition-state theory, at kT/h over the highest in free energy of the top and the two sides, with no tunnelling, diffusion or count of equivalent paths. Where two fragments meet, a constant is per site, and is to be multiplied by both coverages. The adsorbate's atoms vibrate harmonically on a rigid slab, with imaginary modes and those under 50 cm⁻¹ raised to that, which understates the entropy of what is loosely bound.", "°C": [200, 300, 400], "forward": {"rev-vdW-DF2_zero_point_change_to_the_top_eV": 0.02, "rev-vdW-DF2_prefactor_over_the_top_at_300_°C_per_s": "5.1e+12", "log10_rate_constant_per_s": {"rev-vdW-DF2": [11.8, 12.0, 12.1], "r²SCAN+rVV10": [12.0, 12.1, 12.2], "optB88-vdW": [11.2, 11.5, 11.7], "RPBE": [12.0, 12.1, 12.2], "range": [0.8, 0.6, 0.5], "range_without_RPBE": [0.8, 0.6, 0.5]}}, "backward": {"rev-vdW-DF2_zero_point_change_to_the_top_eV": 0.01, "rev-vdW-DF2_prefactor_over_the_top_at_300_°C_per_s": "7.7e+11", "log10_rate_constant_per_s": {"rev-vdW-DF2": [8.1, 8.7, 9.2], "r²SCAN+rVV10": [8.1, 8.7, 9.2], "optB88-vdW": [8.0, 8.7, 9.1], "RPBE": [6.2, 7.2, 7.9], "range": [1.9, 1.5, 1.3], "range_without_RPBE": [0.1, 0.0, 0.1]}}, "from_the_gas": {"about": "Of an ideal gas that is trapped at every collision, and then either leaves or takes this step, on 15 sites a nm².", "collisions_per_site_and_s_at_10_Pa": [4100.0, 3700.0, 3500.0], "log10_chance_per_collision": {"rev-vdW-DF2": [0.0, 0.0, 0.0], "r²SCAN+rVV10": [0.0, 0.0, 0.0], "optB88-vdW": [0.0, 0.0, 0.0], "RPBE": [0.0, 0.0, 0.0], "range": [0.0, 0.0, 0.0], "range_without_RPBE": [0.0, 0.0, 0.0]}}}, "in_rev-vdW-DF2": {"apart": {"Al(dmap)I2*": "Al to 2 Al; O to 1 Al; N to 1 Al; I to 1 Al", "Al(dmap)I*": "Al to 2 Al; O to 1 Al; I to 1 Al", "I*": "I to 2 Al"}, "along_the_path": {"top": {"eV_against_the_top_on_the_structures_mesh": 0.0, "parting_Al1–I22_Å": 2.8, "bonded": "Al to 2 Al; O to 1 Al; I to 1 Al (×2)"}, "after": {"eV_against_the_top_on_the_structures_mesh": -0.19, "parting_Al1–I22_Å": 4.1, "bonded": "Al to 2 Al; O to 1 Al; I to 1 Al (×2)"}}, "at_the_top": {"bonds_to_the_slab_Å": {"Al1–Al(s)": [2.51, 2.98], "O8–Al(s)": [1.89], "I21–Al(s)": [2.69], "I22–Al(s)": [2.85]}, "own_bonds_Å": {"C2–C6": 1.52, "Al1–O8": 1.87, "C6–O8": 1.45, "C6–C9": 1.53, "Al1–N12": 2.06, "C9–N12": 1.5, "N12–C13": 1.49, "N12–C17": 1.49, "Al1–I22": 2.8}, "bader_charge_e": -1.46, "bader_charges_e": {"Al1": 1.04, "C2": 0.02, "C6": 0.45, "O8": -1.45, "C9": 0.27, "N12": -1.13, "C13": 0.28, "C17": 0.28, "I21": -0.72, "I22": -0.74}, "work_function_eV": {"clean": 4.24, "with_it": 3.08}, "largest_move_of_a_slab_atom_Å": 0.14, "wavenumbers_cm-1": "28i 35 38 63 67 71 79 91 93 103 148 153 163 184 216 236 250 266 310 324 351 384 423 467 495 520 662 786 832 905 908 959 996 1031 1070 1079 1101 1161 1177 1220 1269 1303 1332 1350 1368 1392 1409 1418 1427 1429 1438 1445 1450 1459 2800 2921 2933 2935 2939 2972 2995 3015 3031 3040 3044 3073", "structure_Å": "Al1 0.00 0.00 2.15; C2 3.23 1.52 3.67; H3 3.72 2.22 2.96; H4 3.99 1.21 4.40; H5 2.43 2.07 4.18; C6 2.73 0.31 2.90; H7 3.60 -0.12 2.35; O8 1.73 0.67 1.92; C9 2.14 -0.85 3.71; H10 2.68 -1.00 4.66; H11 2.25 -1.77 3.10; N12 0.67 -0.69 3.97; C13 0.08 -2.03 4.25; H14 0.25 -2.69 3.39; H15 -1.00 -1.91 4.40; H16 0.53 -2.46 5.16; C17 0.41 0.21 5.11; H18 -0.67 0.24 5.30; H19 0.93 -0.15 6.01; H20 0.73 1.23 4.88; I21 -0.10 3.37 2.69; I22 -2.68 0.50 2.78; Al(s) 1.95 0.82 0.04; Al(s) -0.21 -1.34 0.05; Al(s) -0.19 2.89 0.04; Al(s) -2.23 0.81 -0.01"}}, "notes": ["Whatever has over nine atoms other than H is in a wider cell than the rest. Each energy is taken against its own cell's clean slab.", "No barrier was sought between the gas and its adsorbed state."], "run_times": ["a search for a fragment's poses with the learned potential PET-MAD (148 atoms): 1,100 s on 16 vCPUs (Intel Xeon).", "a search for a step's saddles with the learned potential PET-MAD (148 atoms): 1,940 s on 16 vCPUs (Intel Xeon).", "rev-vdW-DF2 search for a saddle and its ends in our DFT code, with the learned potential PET-MAD choosing the steps, 2 runs (148 atoms): 1,012 to 2,256 s each on 16 vCPUs (AMD EPYC, Intel Xeon).", "rev-vdW-DF2 relaxation of a slab in our DFT code (126 atoms): 69 s on 16 vCPUs (Intel Xeon).", "rev-vdW-DF2 single point on a slab in our DFT code, with a search for lower electronic states, 3 runs (126 to 148 atoms): 56 to 1,490 s each on 16 vCPUs (Intel Xeon).", "r²SCAN+rVV10 single point on a slab in our DFT code, with a search for lower electronic states, 2 runs (126 to 148 atoms): 281 to 351 s each on 16 vCPUs (AMD EPYC).", "optB88-vdW single point on a slab in our DFT code, with a search for lower electronic states, 2 runs (126 to 148 atoms): 157 to 435 s each on 16 vCPUs (Intel Xeon).", "RPBE single point on a slab in our DFT code, with a search for lower electronic states, 2 runs (126 to 148 atoms): 72 to 76 s each on 16 vCPUs (AMD EPYC).", "searches for saddles and their ends with a learned potential, and not DFT (148 atoms): 34 s on one shared H100.", "rev-vdW-DF2 force constants of an adsorbate by finite differences in our DFT code, 4 runs (148 atoms): 1,041 to 2,473 s each on 16 vCPUs (AMD EPYC, Intel Xeon)."]}